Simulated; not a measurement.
{"formula": "Ba2CaCuSb2F14", "space_group": "C2/c", "property": "relaxed structure and formation energy", "method": {"name": "r²SCAN+U (U = 3 eV on Cu)", "program": "dft", "known_error": "On oxides, oxysalts and halides of mono- and divalent Cu in our tests, each left out of the fit of its elements' energies, it missed measured formation enthalpies by 0.02 eV per atom on average. Its competing phases and elements may have used any of our builds. Put on one zero, their energies agreed within 0.13 meV per atom in nine of ten, but about one magnetic run in fifty ended in another state."}, "notes": ["The values with spin–orbit coupling rest on a further run, with no atom moved and the spins started along c. All the others leave it out.", "The hull is built from a list of measured and predicted phases of these elements, in the same method. Most of those were relaxed by a learned potential and then loosely by DFT, which in a few left the potential's cell as it was.", "The energies of the metals with a U, and of O₂, F₂ and Cl₂, each have a shift that is fitted to measured formation enthalpies.", "A label such as F1 counts that element's sites, in the structure's order.", "Our list of phases has no other structure of this formula, so none was compared.", "The relaxed crystal is itself among the listed phases, one from the Materials Project.", "In our tests on five chlorides and bromides, the gap in r²SCAN with a U was up to 1.5 eV too narrow. We have tested no fluoride, whose gap may be several eV too narrow.", "r²SCAN+U can choose the wrong magnetic order, or give one to a crystal that really has none."], "caution": "Some of these results are doubtful; see the notes after them.", "values": {"formation_energy_eV_per_atom": -3.161, "energy_above_hull_meV_per_atom": 68, "band_gap_eV": 2.55, "gap_is_direct": true, "least_direct_gap_eV": 2.55, "density_g_per_cm3": 4.75, "volume_Å3_per_atom": 15.5, "magnetic_order": "ferromagnetic", "kind_of_order_is_decided_in_this_method": false, "net_moment_μB_per_formula_unit": 1.0, "formation_energy_with_spin_orbit_eV_per_atom": -3.156, "band_gap_with_spin_orbit_eV": 2.54, "dimensions_of_bonding": 3, "is_polar": false, "nearest_neighbours_Å": {"Cu–F": 1.87, "Sb–F": 2.02, "Ca–F": 2.27, "Ba–F": 2.61}, "neighbours": {"Ba": "10 F (9 at 2.61 to 2.95 and 1 at 3.34 Å) [1 more F at 3.87 Å]", "Ca": "8 F at 2.27 to 2.57 Å", "Cu": "6 F (2 at 1.87, 2 at 1.95 and 2 at 2.64 Å) [CuF₄ square]", "Sb": "7 F (5 at 2.02 to 2.19 and 2 at 2.67 to 2.83 Å)", "F1 and F4": "1 Sb at 2.12 to 2.19 Å, 1 Ca at 2.27 to 2.29 Å and 1 Ba at 2.66 to 2.67 Å", "F2": "1 Cu at 1.95 Å, 1 Ca at 2.43 Å, 1 Ba at 2.70 Å and 1 Sb at 2.83 Å", "F3": "1 Cu at 1.87 Å, 1 Ba at 2.61 Å and 1 Sb at 2.67 Å", "F5": "1 Sb at 2.13 Å, 1 Cu at 2.64 Å and 2 Ba at 2.89 and 2.95 Å", "F6": "1 Sb at 2.02 Å, 1 Ca at 2.57 Å and 2 Ba at 2.94 and 3.34 Å", "F7": "1 Sb at 2.13 Å and 2 Ba at 2.77 and 2.79 Å"}, "shortest_distances_of_other_pairs_Å": {"Cu–Sb": 3.69, "Ca–Sb": 3.7, "Ba–Cu": 3.8, "Ba–Sb": 3.82}, "lowest_mixture_of_other_formulas": [{"formula": "BaSbF5", "space_group": "Pbcm", "share_of_atoms": 0.7, "formation_energy_eV_per_atom": -3.29, "structure_is_from": "the Materials Project"}, {"formula": "CaCuF4", "space_group": "I4/mcm", "share_of_atoms": 0.3, "formation_energy_eV_per_atom": -3.088, "structure_is_from": "the Materials Project"}], "energy_above_that_mixture_meV_per_atom": 68}, "structure": {"cell": {"a": 14.21, "b": 5.315, "c": 16.442, "beta": 92.94}, "sites": [["Ba", "8f", 0.1721, 0.4232, 0.1199], ["Ca", "4e", 0, 0.9539, 0.25], ["Cu", "4a", 0, 0, 0], ["Sb", "8f", 0.1217, 0.4607, 0.3748], ["F", "8f", 0.0096, 0.3878, 0.6678], ["F", "8f", 0.0244, 0.1036, 0.113], ["F", "8f", 0.0718, 0.2909, 0.5194], ["F", "8f", 0.1189, 0.2452, 0.2615], ["F", "8f", 0.1531, 0.2335, 0.9554], ["F", "8f", 0.1549, 0.2663, 0.7954], ["F", "8f", 0.2294, 0.0781, 0.626]], "relaxed_in": "r²SCAN+U (U = 3 eV on Cu)", "before_relaxation": {"source": "a calculated one from the Materials Project", "space_group": "C2/c", "cell": {"a": 14.39, "b": 5.55, "c": 16.29, "beta": 90.77}, "sites": [["Ba", "8f", 0.1803, 0.4168, 0.1233], ["Ca", "4e", 0, 0.9464, 0.25], ["Cu", "4a", 0, 0, 0], ["Sb", "8f", 0.1155, 0.4536, 0.3766], ["F", "8f", 0.02, 0.379, 0.6682], ["F", "8f", 0.0292, 0.1075, 0.112], ["F", "8f", 0.0803, 0.2738, 0.5119], ["F", "8f", 0.1255, 0.2003, 0.2657], ["F", "8f", 0.1498, 0.247, 0.9559], ["F", "8f", 0.1644, 0.3058, 0.7894], ["F", "8f", 0.2424, 0.1177, 0.6079]]}}, "notes_on_the_results": {"notes": ["DFT reaches this structure both by itself and after a learned potential has taken the relaxation's first steps. No distortion of lower symmetry was looked for, except any that an order of spins or orbitals brings, so the crystal may be unstable against one.", "The lowest orders that were compared lie within 1 meV per magnetic atom of each other, so in this method the crystal would order only below about 10 K, if at all, unless other pairs of spins couple more strongly.", "The crystal's relaxation moved far from the starting structure.", "Through its 10 F, Ba shares a face with 1 Sb, edges with 1 Ba, 2 Ca, 1 Cu and 3 Sb, and corners with 4 Ba, 1 Ca, 2 Cu and 1 Sb. Through its 8 F, Ca shares edges with 4 Ba and 4 Sb, and corners with 2 Ba and 2 Cu. Through its 6 F, Cu shares edges with 2 Ba and 2 Sb, and corners with 4 Ba, 2 Ca and 2 Sb. Through its 7 F, Sb shares a face with 1 Ba, edges with 3 Ba, 2 Ca and 1 Cu, and corners with 1 Ba and 1 Cu.", "The formation energy is relative to bcc Ba, fcc Ca, Cu's fitted energy, rhombohedral Sb and F₂'s fitted energy.", "The magnetic order is undecided, since the lowest states are too close to rank with confidence.", "Occupations of the d shells' natural orbitals, out of 1 for each spin, with U = 3 eV on Cu: Cu, majority 1.00 × 2, 0.99 × 2, 0.98 and minority 1.00 × 2, 0.99, 0.98, 0.23.", "The electrons with a U may settle in several states, and this is the lowest that a search found in this cell.", "The band gap is direct, at the zone-boundary point k = (0.5, 0.5, 0). Both edges of the gap belong to the minority spin. The valence bands are as high at the zone-boundary point k = (0.5, 0.5, −0.5), to within 0.01 eV. Here k is in the reciprocal axes of the conventional cell."]}, "run_times": {"relaxation_and_ground_state": ["The learned potential PET-MAD, first guess at the structure, which DFT may not use (40 atoms): 17 s on 4 vCPUs (Intel Xeon).", "r²SCAN+U single point, 23 runs (spin-polarised): from 10 s (40 atoms, 12 k-points, light settings) to 1.9 min (160 atoms, 6 k-points, light settings) on 16 vCPUs, summing to 13 min.", "r²SCAN+U single point (40 atoms, 15 k-points, light settings): 22 s on 4 vCPUs (AMD EPYC).", "r²SCAN+U search for the lowest filling of the orbitals, 3 runs (40 atoms, 5 k-points, spin-polarised, light settings): 51 s to 2.0 min each on 4 vCPUs (AMD EPYC), summing to 4.7 min.", "r²SCAN+U relaxation, 2 runs (40 atoms, spin-polarised): 44 s (12 k-points, 10 steps) and 48 s (24 k-points, 8 steps) on 16 vCPUs (AMD EPYC).", "r²SCAN+U single point with band energies, 3 runs (40 atoms, spin-polarised): from 25 s (12 k-points, bands at 14 k-points) to 78 s (80 k-points, bands at 14 k-points) on 16 vCPUs (AMD EPYC), summing to 3.0 min.", "r²SCAN+U+SOC single point with band energies (40 atoms, 12 k-points, bands at 14 k-points): 83 s on 16 vCPUs (AMD EPYC).", "Together these used 5.5 vCPU-hours."]}}